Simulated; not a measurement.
{"formula": "MgHgSi2P4", "space_group": "I-4", "property": "point defect", "of": {"defect": "interstitial H"}, "method": {"name": "r²SCAN supercell at one k-point, searched from several starting structures in PBEsol, corrected for its size, and set against HSE06's band edges", "program": "VASP 6.6.1, with our DFT code for the band edges and the permittivity, and pydefect 0.10.1 for the correction", "known_error": "Hydrogen's levels were 0.07 eV from measured ones on average in eight semiconductors; formation energies were 0.5 eV off for Schottky and Frenkel pairs, nearly all in halides, and a like calculation of neutral oxygen vacancies was 0.8 eV off."}, "notes": ["Charges from +1 to −1 were calculated, in a supercell of 48 atoms whose images lie 10.4 Å apart. There, at one mean-value k-point, away from Γ, VASP relaxed ten defect structures with PBEsol, and then, with r²SCAN, the best at each charge that the defect held. A relaxation stops, often at its first step in the second functional, once it is predicted to gain under 4 meV more in the first or 8 meV in the second, and that gain is counted. One that runs out of steps may have up to 50 meV left. The size correction (after Kumagai and Oba) uses a static permittivity of 12.2 to 13.0 by axis.", "H₂ is taken as no richer than at 1000 K and 1 bar, and all else is at 0 K.", "Only its likeliest places were calculated, so a lower one may have been missed. Only the nearest neighbours are listed, so longer bonds may be left out.", "The remaining notes are on the crystal's structure and ground state.", "The gap in r²SCAN is typically 20 to 30% too narrow, by our tests."], "structure": {"cell": {"a": 5.675, "c": 10.427}, "sites": [["Mg", "2a", 0, 0, 0], ["Hg", "2c", 0, 0.5, 0.25], ["Si", "2b", 0, 0, 0.5], ["Si", "2d", 0, 0.5, 0.75], ["P", "8g", 0.2064, 0.7467, 0.6231]], "relaxed_in": "r²SCAN", "starting_structure": "a calculated one from the Open Quantum Materials Database"}, "values": {"host_band_gap_eV": 2.2, "stable_charges": [1, -1], "transition_levels": [{"charges": "+1/-1", "above_valence_band_eV": 1.54, "below_conduction_band_eV": 0.66}], "formation_energy_with_fermi_level_at_valence_band_top_eV": {"+1": 0.23, "0": 2.38, "-1": 3.32}, "formation_energy_with_fermi_level_in_mid_gap_eV": 1.33, "growth_for_these_energies": {"favours_the_defect": "most", "chemical_potentials_from_elements_at_0_K_eV": {"H": -0.71}, "in_equilibrium_with": ["H₂ gas at 1000 K and 1 bar"]}}, "ground_state": {"method": "r²SCAN", "program": "our DFT code", "energy_above_hull_meV_per_atom": 0, "magnetic_order": "none"}, "notes_on_the_results": {"notes": ["Aligned by the mean electrostatic potential, HSE06's valence-band top lies 0.30 eV below r²SCAN's, and its conduction-band bottom 0.10 eV above r²SCAN's, whose gap is 1.81 eV with the supercell's settings. These values leave out spin–orbit coupling, which hardly changes the ground state's gap. Unless it is said below, a deep level stays put while those edges move, so its depth changes by that edge's shift.", "The level (+1/−1) takes more than one electron at once (negative U), and there the charge 0 lies 0.61 eV higher.", "At a charge of +1, it has 1 P at 1.42 Å. At a charge of −1, it has 1 Si at 1.56 Å and 1 Mg at 2.13 Å."]}, "run_times": {"this_property": ["Our DFT code, r²SCAN single point (8 atoms, 4×4×4 k-mesh): 7 s on 4 vCPUs (AMD EPYC).", "Our DFT code, HSE06 single point with band energies (8 atoms, 4×4×4 k-mesh, bands at 6 k-points): 59 s on 16 vCPUs (AMD EPYC).", "Our DFT code, r²SCAN single point with band energies (8 atoms, 5×5×5 k-mesh, bands at 4 k-points): 7 s on 4 vCPUs (AMD EPYC).", "Our DFT code, r²SCAN DFPT Γ-point phonons, permittivity and Born charges with their ground state (8 atoms, 5×5×5 k-mesh, further k-points of its own for the field's response): 32 s on 16 vCPUs (AMD EPYC).", "pydefect, finite-size charge corrections, 10 runs: 2 s each on 4 vCPUs (AMD EPYC), summing to 20 s.", "Its runs, timed or not, include those on the perfect crystal, and any on an element, but not those behind its hull of competing phases."]}}